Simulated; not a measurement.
{"formula": "ZrTi2Nb", "space_group": "P4/mmm", "property": "electric field gradients and quadrupole couplings", "method": {"name": "r²SCAN", "program": "dft", "known_error": "In our tests on 74 crystals, none a known magnet or with a U, 83 quadrupole couplings lay typically 10% from the measured ones, but small ones can be far off, and in four salts with nearly degenerate d orbitals Fe's Mössbauer splittings were mostly 1.6 to 3 times too large."}, "notes": ["The gradients are for atoms at rest. Vzz is the tensor's principal value of largest size. A coupling is the size of eQVzz/h, for the isotope's tabulated quadrupole moment Q (Stone, IAEA, INDC(NDS)-0833, 2021).", "The gradients are those of the magnetic state, whose order, uneven filling of the orbitals or slight distortion can give a site a gradient or an asymmetry that the structure's symmetry forbids. Where it makes a site's atoms differ, the largest is given. An NQR line leaves out the hyperfine field of that order, which would split it.", "The remaining notes are on the crystal's structure and ground state.", "r²SCAN can give a metal moments that are too large, or that the real one lacks, and can choose the wrong order."], "caution": "Some of these results are doubtful; see the notes after them.", "values": {"sites": {"Zr": {"Vzz_1e21_V_per_m2": -4.43, "asymmetry": 0.0, "isotope": "91Zr", "quadrupole_coupling_size_MHz": 18.8, "highest_NQR_line_MHz": 5.65}, "Ti": {"Vzz_1e21_V_per_m2": 0.75, "asymmetry": 0.0, "isotope": "49Ti", "quadrupole_coupling_size_MHz": 4.5, "highest_NQR_line_MHz": 0.964}, "Nb": {"Vzz_1e21_V_per_m2": 6.01, "asymmetry": 0.0, "Vzz_axis": "along c", "isotope": "93Nb", "quadrupole_coupling_size_MHz": 46.5, "highest_NQR_line_MHz": 7.75}}}, "structure": {"cell": {"a": 3.378, "c": 6.767}, "sites": [["Zr", "1a", 0, 0, 0], ["Ti", "2h", 0.5, 0.5, 0.2787], ["Nb", "1b", 0, 0, 0.5]], "relaxed_in": "r²SCAN", "starting_structure": "a calculated one from the Alexandria database"}, "ground_state": {"method": "r²SCAN", "program": "dft", "energy_above_hull_meV_per_atom": 39, "magnetic_order": "antiferromagnetic"}, "notes_on_the_results": {"notes": ["By Löwdin's projections, Nb's d orbitals hold 4.57 electrons, and dxy + dx²−y² − (dxz + dyz)/2 − dz² is +0.07, with z along the axis of Vzz. These counts move charge from anions to cations, so they compare only between sites with like neighbours, and to about 0.03 electron. A positive imbalance makes Vzz more positive, but uneven p orbitals, which aren't counted, often outweigh it.", "At Zr and Ti, a coarser mesh of k-points may change the gradient by up to a quarter, or by 0.04 × 10²¹ V/m² where it is small."]}, "run_times": {"this_property": ["r²SCAN single point with electric field gradients, 2 runs (8 atoms, spin-polarised): 20 s (1,210 k-points) and 34 s (2,592 k-points) on 16 vCPUs (AMD EPYC).", "r²SCAN single point (8 atoms, 576 k-points, spin-polarised): 45 s on 4 vCPUs (AMD EPYC).", "Together these used 17 vCPU-minutes."]}}